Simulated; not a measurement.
{"formula": "SrZnAs2O7", "space_group": "P2_1/c", "property": "phonon spectrum", "method": {"name": "harmonic phonons by finite displacements in r²SCAN", "program": "The DFT code for the forces and phonopy 4.13 for the interpolation, with our own scripts for the force constants and sums", "known_error": "In our tests of r²SCAN on insulators without moments, the highest optical frequency at Γ, without any longitudinal shift, was typically 1.3% from the measured one (91 crystals) and the entropy at 298 K 1.2% (62), with nine in ten within about 6 and 4%, but one soft polar mode was 30% too low."}, "notes": ["The force constants are from frozen waves at 8 distinct wavevectors, on a superlattice that is at least 11 Å across.", "The LO–TO splitting is from Born charges and ε∞ found by perturbation theory with r²SCAN.", "The optical frequencies at Γ are without the shift of the longitudinal modes.", "The sums over the modes are given whether or not the crystal survives to each temperature, and leave out anharmonicity and thermal expansion.", "An instability between the calculated wavevectors could be missed, as could a weak one to a uniform strain.", "The Debye temperature is that of a Debye spectrum with the same mean frequency, and can lie far from the usual one, which rests on the sound waves.", "The dispersion's lines are in the reciprocal axes of the conventional cell, and run from Γ up to the wave that doubles the primitive cell. A point with * is interpolated, which is least sure for the lowest branches, and can make a real mode imaginary. At ζ = 0 the longitudinal modes have their shift for that direction. Only the lowest and the highest modes are listed, and … stands for the rest.", "Wavevectors q are in the reciprocal axes of the conventional cell.", "The remaining notes are on the crystal's structure and ground state.", "The gap in r²SCAN is typically 20 to 30% too narrow, by our tests."], "values": {"has_imaginary_modes": false, "highest_frequency_cm-1": 929, "optical_frequencies_at_gamma_cm-1": [53, 64, 74, 76, 83, 87, 87, 89, 97, 98, 100, 101, 103, 108, 110, 111, 116, 117, 123, 125, 129, 129, 130, 132, 134, 142, 142, 143, 146, 146, 150, 154, 158, 161, 164, 168, 179, 179, 185, 185, 188, 188, 199, 200, 200, 212, 220, 223, 230, 241, 242, 246, 251, 255, 255, 259, 265, 267, 273, 275, 276, 283, 290, 292, 295, 297, 306, 312, 313, 331, 340, 352, 356, 357, 369, 379, 380, 386, 391, 392, 400, 401, 402, 416, 422, 430, 441, 443, 445, 446, 455, 461, 462, 462, 471, 482, 488, 569, 577, 591, 592, 766, 767, 776, 781, 806, 811, 821, 823, 825, 828, 830, 831, 833, 846, 850, 853, 868, 871, 874, 877, 879, 879, 880, 891, 892, 900, 901, 903], "highest_longitudinal_frequency_at_gamma_cm-1": 929, "frequencies_at_zone_boundary_cm-1": {"q = (0, 0, 1/2)": [32, 32, 37, 37, 54, 54, 83, 83, 89, 89, 94, 94, 96, 96, 106, 106, 107, 107, 118, 118, 119, 119, 124, 124, 127, 127, 139, 139, 140, 140, 143, 143, 147, 147, 159, 159, 169, 169, 176, 176, 180, 180, 187, 187, 198, 198, 203, 203, 218, 218, 226, 226, 239, 239, 253, 253, 257, 257, 259, 259, 273, 273, 274, 274, 286, 286, 292, 292, 304, 304, 313, 313, 337, 337, 354, 354, 372, 372, 381, 381, 393, 393, 396, 396, 400, 400, 424, 424, 437, 437, 445, 445, 456, 456, 462, 462, 466, 466, 486, 486, 577, 577, 592, 592, 770, 770, 785, 785, 808, 808, 822, 822, 827, 827, 831, 831, 846, 846, 860, 860, 872, 872, 874, 874, 880, 880, 891, 891, 900, 900, 901, 901], "q = (0, 1/2, 0)": [44, 44, 59, 59, 68, 68, 76, 76, 84, 84, 93, 93, 100, 100, 108, 108, 110, 110, 112, 112, 119, 119, 123, 123, 130, 130, 134, 134, 140, 140, 147, 147, 151, 151, 156, 156, 159, 159, 164, 164, 167, 167, 176, 176, 198, 198, 207, 207, 228, 228, 231, 231, 246, 246, 248, 248, 254, 254, 261, 261, 273, 273, 277, 277, 287, 287, 293, 293, 295, 295, 307, 307, 339, 339, 361, 361, 365, 365, 380, 380, 393, 393, 407, 407, 413, 413, 416, 416, 441, 441, 449, 449, 456, 456, 460, 460, 472, 472, 476, 476, 579, 579, 592, 592, 763, 763, 792, 792, 809, 809, 823, 823, 827, 827, 831, 831, 843, 843, 857, 857, 871, 871, 878, 878, 880, 880, 883, 883, 903, 903, 910, 910], "q = (0, 1/2, 1/2)": [51, 51, 62, 62, 66, 66, 73, 73, 79, 79, 100, 100, 102, 102, 106, 106, 108, 108, 113, 113, 114, 114, 120, 120, 130, 130, 136, 136, 140, 140, 147, 147, 150, 150, 157, 157, 160, 160, 164, 164, 173, 173, 178, 178, 198, 198, 199, 199, 229, 229, 231, 231, 247, 247, 248, 248, 251, 251, 265, 265, 269, 269, 279, 279, 288, 288, 293, 293, 296, 296, 304, 304, 342, 342, 360, 360, 368, 368, 373, 373, 397, 397, 406, 406, 414, 414, 414, 414, 442, 442, 447, 447, 457, 457, 458, 458, 470, 470, 479, 479, 579, 579, 592, 592, 764, 764, 790, 790, 809, 809, 822, 822, 827, 827, 831, 831, 848, 848, 853, 853, 874, 874, 878, 878, 878, 878, 883, 883, 904, 904, 908, 908], "q = (1/2, 0, 0)": [65, 65, 70, 72, 78, 80, 81, 83, 89, 91, 95, 97, 101, 102, 102, 107, 107, 112, 116, 117, 120, 123, 125, 130, 132, 136, 137, 143, 146, 147, 148, 150, 157, 157, 161, 163, 164, 165, 171, 172, 175, 181, 183, 186, 188, 193, 197, 200, 208, 217, 221, 224, 225, 238, 242, 250, 252, 253, 257, 260, 267, 271, 275, 280, 285, 286, 290, 296, 300, 305, 307, 308, 328, 341, 348, 355, 372, 373, 374, 377, 384, 393, 394, 395, 410, 416, 423, 424, 424, 433, 435, 445, 451, 461, 462, 463, 474, 481, 482, 493, 576, 578, 582, 586, 761, 766, 768, 771, 816, 819, 823, 824, 835, 837, 837, 838, 840, 841, 845, 850, 864, 866, 872, 873, 876, 878, 895, 896, 904, 907, 925, 928], "q = (1/2, 0, 1/2)": [66, 66, 70, 70, 79, 79, 87, 87, 91, 91, 93, 93, 100, 100, 103, 103, 111, 111, 116, 116, 119, 119, 129, 129, 136, 136, 139, 139, 145, 145, 149, 149, 156, 156, 158, 158, 167, 167, 174, 174, 176, 176, 187, 187, 190, 190, 196, 196, 214, 214, 224, 224, 229, 229, 245, 245, 253, 253, 262, 262, 268, 268, 275, 275, 285, 285, 295, 295, 300, 300, 308, 308, 334, 334, 353, 353, 370, 370, 378, 378, 390, 390, 392, 392, 414, 414, 421, 421, 429, 429, 440, 440, 455, 455, 464, 464, 473, 473, 490, 490, 577, 577, 584, 584, 764, 764, 768, 768, 818, 818, 823, 823, 835, 835, 838, 838, 841, 841, 848, 848, 864, 864, 872, 872, 877, 877, 896, 896, 905, 905, 926, 926], "q = (1/2, 1/2, 1/2)": [74, 74, 75, 75, 84, 84, 88, 88, 89, 89, 96, 96, 102, 102, 105, 105, 112, 112, 115, 115, 118, 118, 121, 121, 131, 131, 140, 140, 144, 144, 147, 147, 149, 149, 160, 160, 163, 163, 170, 170, 178, 178, 179, 179, 197, 197, 200, 200, 220, 220, 231, 231, 232, 232, 242, 242, 253, 253, 259, 259, 267, 267, 271, 271, 284, 284, 292, 292, 299, 299, 304, 304, 337, 337, 357, 357, 370, 370, 377, 377, 395, 395, 398, 398, 416, 416, 421, 421, 423, 423, 446, 446, 458, 458, 464, 464, 471, 471, 480, 480, 580, 580, 582, 582, 765, 765, 769, 769, 817, 817, 823, 823, 836, 836, 838, 838, 843, 843, 845, 845, 872, 872, 872, 872, 884, 884, 889, 889, 911, 911, 917, 917], "q = (1/2, 1/2, 0)": [74, 74, 75, 75, 84, 84, 86, 86, 90, 90, 94, 94, 103, 103, 104, 104, 106, 106, 117, 117, 121, 121, 124, 124, 131, 131, 138, 138, 145, 145, 148, 148, 152, 152, 159, 159, 160, 160, 172, 172, 179, 179, 179, 179, 194, 194, 200, 200, 221, 221, 229, 229, 236, 236, 238, 238, 252, 252, 264, 264, 266, 266, 275, 275, 280, 280, 289, 289, 301, 301, 307, 307, 334, 334, 360, 360, 368, 368, 380, 380, 390, 390, 402, 402, 416, 416, 419, 419, 424, 424, 447, 447, 457, 457, 465, 465, 470, 470, 481, 481, 580, 580, 582, 582, 763, 763, 771, 771, 817, 817, 823, 823, 836, 836, 838, 838, 840, 840, 846, 846, 871, 871, 873, 873, 883, 883, 889, 889, 911, 911, 918, 918]}, "dispersion_cm-1": {"(ζ, 0, 0)": {"ζ = 0": [0, 0, 0, 53, 64, 74, 76, 83, 87, 87, 89, 97, 98, 99, 101, 103, 108, "…", 892, 898, 900, 903, 924], "ζ = 1/4*": [41, 49, 59, 62, 69, 77, 78, 86, 89, 95, 96, 98, 101, 103, 105, "…", 896, 900, 903, 917, 926], "ζ = 1/2": [65, 65, 70, 72, 78, 80, 81, 83, 89, 91, 95, 97, 101, 102, 102, "…", 896, 904, 907, 925, 928]}, "(0, ζ, 0)": {"ζ = 0": [0, 0, 0, 53, 64, 74, 76, 83, 87, 89, 89, 97, 98, 101, 101, 103, 108, "…", 891, 900, 900, 901, 917], "ζ = 1/4*": [24, 32, 45, 57, 63, 72, 72, 80, 85, 88, 93, 97, 97, 102, 105, "…", 887, 901, 902, 904, 915], "ζ = 1/2": [44, 44, 59, 59, 68, 68, 76, 76, 84, 84, 93, 93, 100, 100, 108, 108, 110, 110, 112, 112, 119, 119, 123, 123, 130, 130, 134, 134, 140, 140, "…", 878, 878, 880, 880, 883, 883, 903, 903, 910, 910]}, "(0, 0, ζ)": {"ζ = 0": [0, 0, 0, 53, 64, 74, 76, 83, 87, 87, 89, 98, 99, 99, 101, 103, 108, "…", 892, 899, 900, 901, 903], "ζ = 1/4*": [16, 19, 28, 46, 53, 75, 77, 84, 85, 88, 92, 96, 97, 98, 102, "…", 891, 900, 900, 901, 903], "ζ = 1/2": [32, 32, 37, 37, 54, 54, 83, 83, 89, 89, 94, 94, 96, 96, 106, 106, 107, 107, 118, 118, 119, 119, 124, 124, 127, 127, 139, 139, 140, 140, "…", 874, 874, 880, 880, 891, 891, 900, 900, 901, 901]}}, "density_of_states": {"bin_width_cm-1": 50, "percent_of_modes": [1, 9, 15, 10, 7, 10, 4, 7, 6, 6, 0, 3, 0, 0, 0, 3, 8, 7, 3]}, "mean_frequency_cm-1": 380, "mean_frequency_by_element_cm-1": {"Sr": 126, "Zn": 176, "As": 328, "O": 461}, "debye_temperature_of_the_mean_frequency_K": 730, "widest_gap_cm-1": 169, "branch_groups": [{"branches": 72, "range_cm-1": [0, 313], "kinetic_energy_percent": {"O": 46, "As": 22, "Sr": 17, "Zn": 16}}, {"branches": 2, "range_cm-1": [328, 342], "kinetic_energy_percent": {"O": 83, "As": 14}}, {"branches": 26, "range_cm-1": [348, 500], "kinetic_energy_percent": {"O": 85, "As": 12}}, {"branches": 4, "range_cm-1": [569, 592], "kinetic_energy_percent": {"O": 78, "As": 22}}, {"branches": 28, "range_cm-1": [761, 929], "kinetic_energy_percent": {"O": 86, "As": 14}}], "zero_point_energy_meV_per_atom": 70.8, "vibrational_free_energy_meV_per_atom": {"50 K": 71, "100 K": 69, "200 K": 58, "298 K": 40, "600 K": -50, "1000 K": -224}, "vibrational_entropy_J_per_K_mol_atoms": {"50 K": 1.7, "100 K": 6.0, "200 K": 14.3, "298 K": 21.0, "600 K": 35.5, "1000 K": 47.5}, "isochoric_heat_capacity_J_per_K_mol_atoms": {"50 K": 3.7, "100 K": 8.9, "200 K": 15.1, "298 K": 18.5, "600 K": 22.7, "1000 K": 24.0}, "isochoric_specific_heat_at_298_K_J_per_g_K": 0.49, "mean_on_site_force_constant_N_per_m": {"Sr": 97, "Zn": 154, "As": 787, "O": 270}, "rms_displacement_along_one_axis_at_298_K_Å": {"Sr": 0.095, "Zn": 0.09, "As": 0.077, "O": 0.102}, "rms_displacement_along_one_axis_at_0_K_Å": {"Sr": 0.043, "Zn": 0.043, "As": 0.036, "O": 0.06}, "rms_displacement_by_axis_at_298_K_Å": {"Sr": {"a": 0.083, "b": 0.095, "c": 0.098}, "Zn": {"a": 0.086, "b": 0.086, "c": 0.093}, "As": {"a": 0.074, "b": 0.079, "c": 0.077}, "O": {"a": 0.101, "b": 0.102, "c": 0.1}}}, "structure": {"cell": {"a": 5.528, "b": 8.341, "c": 14.142, "beta": 111.89}, "sites": [["Sr", "4e", 0.0098, 0.17, 0.2185], ["Zn", "4e", 0.2719, 0.6437, 0.6099], ["As", "4e", 0.3417, 0.1941, 0.0142], ["As", "4e", 0.4166, 0.0233, 0.6616], ["O", "4e", 0.0979, 0.1725, 0.9009], ["O", "4e", 0.1737, 0.0463, 0.7023], ["O", "4e", 0.279, 0.0984, 0.1076], ["O", "4e", 0.3086, 0.6178, 0.7661], ["O", "4e", 0.3172, 0.1005, 0.5376], ["O", "4e", 0.3516, 0.6551, 0.4757], ["O", "4e", 0.4984, 0.1669, 0.3472]], "relaxed_in": "r²SCAN", "starting_structure": "a calculated one from the Materials Cloud three-dimensional crystals database, as copied in the data set Massive Atomic Diversity"}, "ground_state": {"method": "r²SCAN", "program": "dft", "energy_above_hull_meV_per_atom": 0, "magnetic_order": "none"}, "notes_on_the_results": {"notes": ["The zone's boundary is listed only where a wave doubles the cell. The softest mode there has 35% of its kinetic energy on As, 25% on O, 25% on Sr and 15% on Zn, and moves the atoms mostly along b."]}, "run_times": {"this_property": ["r²SCAN single point, 301 runs: from 14 s (44 atoms, 32 k-points) to 76 s (88 atoms, 16 k-points) on 16 vCPUs (AMD EPYC), summing to 3.4 h.", "r²SCAN DFPT permittivity and Born charges with their ground state (44 atoms, 16 k-points, further k-points of its own for the field's response): 4.0 min on 4 vCPUs (Intel Xeon 6975P-C).", "phonopy, phonon spectrum and thermal properties from given force constants (44 atoms): 14 s on 4 vCPUs (AMD EPYC).", "phonopy, phonon density of states from given force constants (44 atoms): 4 s on 4 vCPUs (AMD EPYC).", "phonopy, phonon dispersion from given force constants (44 atoms): 2 s on 4 vCPUs (AMD EPYC).", "Together these used 54 vCPU-hours."]}}